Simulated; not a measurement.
{"formula": "SrGe2F6", "space_group": "C2/m", "property": "band gap", "method": {"name": "HSE06, without phonons or spin–orbit coupling, but for the values that name the coupling", "program": "dft", "known_error": "In our tests on ten ionic halides to which it gave 4 to 6 eV, HSE06 was 1.1 to 2.6 eV narrower than the measured band gap."}, "notes": ["HSE06's band edges were sought on its k-mesh, at points where the ground state's bands lie at or near their edges, and where its own levels pointed to a narrower gap. So a place that symmetry doesn't fix is usually taken from those bands, and is only rough.", "Coordinates of k are in the reciprocal axes of the conventional cell."], "caution": "The crystal's structure or ground state is in some doubt; see the notes after the results.", "structure": {"cell": {"a": 9.861, "b": 6.725, "c": 4.412, "beta": 79.77}, "sites": [["Sr", "2a", 0, 0, 0], ["Ge", "4i", 0.3339, 0, 0.4411], ["F", "4i", 0.1417, 0, 0.4185], ["F", "8j", 0.1388, 0.3026, 0.8517]], "relaxed_in": "r²SCAN+rVV10", "starting_structure": "a calculated one from the Alexandria database"}, "values": {"band_gap_eV": 4.98, "gap_type": "indirect", "valence_top_at": "zone-boundary point k = (0, 0, 0.5)", "conduction_bottom_at": "near k = (0, 0.6, 0)", "least_direct_gap_eV": 5.48, "least_direct_gap_at": "near k = (0.45, 0.02, 0.53)", "band_gap_with_spin_orbit_eV": 4.98}, "ground_state": {"method": "r²SCAN+rVV10", "program": "dft", "energy_above_hull_meV_per_atom": 96, "band_gap_eV": 4.19, "magnetic_order": "none"}, "notes_on_the_results": {"notes": ["Spin–orbit coupling doesn't change the gap in r²SCAN on this structure, and so is taken not to change HSE06's.", "The remaining notes are on the crystal's structure and ground state.", "The crystal's relaxation moved far from the starting structure.", "The crystal's strongest bonds, judged by their lengths, formed layers before its relaxation, and now form a three-dimensional network."]}, "run_times": {"this_property": ["HSE06 single point with band energies (9 atoms, 45 k-points, bands at 8 k-points): 13 s on 16 vCPUs (AMD EPYC).", "r²SCAN single point, 2 runs (9 atoms): 6 s (64 k-points) and 14 s (288 k-points) on 4 vCPUs (AMD EPYC).", "r²SCAN single point with band energies, 3 runs (9 atoms, 64 k-points): from 9 s (bands at 17 k-points) to 18 s (bands at 136 k-points) on 4 vCPUs (AMD EPYC), summing to 40 s.", "r²SCAN+SOC single point with band energies (9 atoms, 64 k-points, with a search for the band edges over many further k-points): 10 s on 16 vCPUs (AMD EPYC).", "Together these used 10 vCPU-minutes.", "Of these, the runs added for a study of the band edges with spin–orbit coupling (methods run: r²SCAN, r²SCAN+SOC) used 6.7 vCPU-minutes.", "A calculation may also rest on runs that weren't added for it."]}}